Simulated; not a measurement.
{"property": "capture of carriers at a defect's level", "host": "hexagonal La₂O₃", "formula": "La2O3", "space_group": "P-3m1", "defect": "N on a site of O", "symbol": "N_O", "level": "(+7/+6)", "method": "Every value is calculated by DFT, and not measured, in our plane-wave PAW DFT code. Each is under its method's name: the screened hybrid HSE06; DD-r²SCAN, which is r²SCAN with a share of 1/ε∞ = 0.225 of unscreened exact exchange; the middle-range hybrid HISS; or plain r²SCAN, whose gap is too narrow. The cell has 120 sites, on r²SCAN's lattice, with one mean-value k-point and smooth cutoffs centred on 510 eV (HSE06 and HISS) and 540 eV (DD-r²SCAN and r²SCAN). Each charge's start came from a search of many sites, shapes and spins in r²SCAN and HSE06, on an earlier build. HSE06 relaxed those starts. To find two states that a downhill path joins, one charge's structure is then given the other charge and relaxed. Each method relaxed both states at those spins, and followed each along the line through the minima, with closed shells kept unpolarised. Lower electronic states were searched for at both minima's structures, and not at the other points. The points take a looser SCF tolerance than the default, which moved a test's energy by under 0.2 meV. Where the carrier leaves its orbital on the defect, the difference of the two curves is extended as a straight line. Levels have Kumagai and Oba's correction (Phys. Rev. B 89, 195205), and count from that method's own band edges. The ions beyond the cell are added, as a second vibration that a point charge displaces, to the relaxation energies, Huang–Rhys factors, light, barriers and cross-sections. Cross-sections follow Alkauskas, Yan and Van de Walle (Phys. Rev. B 90, 075202), on each method's anharmonic curves. All take HSE06's electron–phonon coupling with the bands within 26 meV of the edge, uncorrected for the cell's charge, and a point charge's Sommerfeld factor at HSE06's harmonic mean mass. That analysis is by our own code. There is no spin–orbit coupling, dispersion term, vibrational entropy or narrowing of the gap by vibrations.", "lab_check": {"result": "This kind missed most of the marks that were set before it was compared with measurements. Only its levels passed. The figures are HSE06's, mostly for Si, Ge and GaN, and no gate oxide or silicon nitride was checked.", "levels": "Passed in HSE06 and DD-r²SCAN, and missed in the other two. 55 of 57 were found, and missed by 0.13 eV on average (10% of the gap), and by up to 0.67. DD-r²SCAN's missed by 0.13, HISS's by 0.18 and r²SCAN's by 0.28. Differences within a host missed by 0.14 eV, which is 90% of their mean size, though those over 0.2 eV had the right sign in 93% of pairs. The only three in oxides (Ga₂O₃ and ZnO) were all about 0.4 eV too shallow (34 to 71% of their depth). HSE06's gaps of GaN and AlN are 8% too narrow, and the other hybrids' 5 to 16% too wide. Oxides' gaps may be further off.", "relaxation_energies": "Missed. 20 were too large by 0.17 eV on average (53% of the measured mean), as an offset and not a factor, and the other hybrids' were larger still. In GaN about 0.07 eV of that comes from how the measured ones are defined. Changes within a host were good to 28%, and those over 0.1 eV had the right sign in 96% of pairs. Ten phonon energies were 37% too low, largely as they leave out the ions beyond the cell.", "light": "Missed. All 16 energies were too low, by 0.45 eV on average (17%; DD-r²SCAN's missed by 12% and HISS's by 11%) and by up to 1.3 in ZnO, though changes over 0.2 eV within a host all had the right sign. Ten widths in GaN were within 11% on average, but their order was unreliable.", "cross_sections": "Missed badly. 30 of 44 got a value. The 16 that release under three times their relaxation energy were off by a median factor of 10, and by up to 10⁵. The other 14 were off by a median factor of about 6,000, and by up to 10¹⁰ or more, nearly all too low, as were all 7 at attractive centres.", "barriers": "Missed. The cross-sections' own had a value for only 11, which missed by 0.02 eV on average, or as much as their size. Of the 16 classical barriers on the curves, 8 were under 0.1 eV, and the rest were 0.12 to 2.3 eV. So a high barrier or a small cross-section here doesn't show that the real capture is slow."}, "known_error": "A random sample, of 69 levels of 25 defects, was repeated in HSE06 in a cell about twice as large, at one k-point. In gaps over 2 eV the levels moved by 0.3% of the gap on average, the relaxation energies by 1.5% of their mean and the barriers by 5% of theirs. In narrower gaps those were 1.3%, 7% and 27%, the last mostly in a few cases. Cross-sections typically moved under twofold, but at worst by over 10⁵ (in Ge). By the later, fuller set of those repeats, about one in nine distances between the minima, and one in seven Huang–Rhys factors, moved by 10% or more. Searching 26 crossings in all coordinates changed their barriers by about 20% of their mean, and lowered 5 by over 0.1 eV. In a small cell, VASP's HSE06 repeated 172 sums of the two relaxation energies to 0.3% of their mean in the wider gaps, and to 0.5% in the narrower. In one more it ended in another electronic state, and was 55% higher. A barrier that rests on an extended curve is rough. Searching 61 defects again, with three times the random moves, found a lower state at 7 of their 183 stable charges (4%).", "definitions": "Q is the mass-weighted distance along the straight line from the higher charge's minimum (x = 0) to the lower's (x = 1). A charge's relaxation energy is its energy at the other's structure above its own minimum. Its phonon energy is from the cell's curvature along Q about that minimum, and its Huang–Rhys factor counts the phonons in its relaxation. A barrier on the curves is the least classical energy at which the two states meet, with the carrier at its band's edge. Tunnelling or a crossing off the line can make a real activation energy far lower, and a repulsive centre's field adds to it. Marcus's is (released − λ)²/4λ, for the mean relaxation energy λ, where the two are within twofold. A capture is inverted if it releases more than the final charge's relaxation energy. Light's energies are vertical ones, between the level and that band's edge. They're given where they lie in the gap and both charges keep the carrier on the defect, and don't show that it glows. A width is at half height, for a Gaussian. It takes one vibration along the line for all those in the cell, and so is narrower than they would give wherever soft and stiff ones both take part. A cross-section is for direct capture by many phonons alone, into one final structure, and is the coefficient over √(3kT/m), with the density-of-states mass. It leaves out capture through excited or hydrogen-like states, other vibrations, Auger capture and light, so a real one can be far larger. The carrier is taken to be in its band, though many oxides trap holes by themselves. A host's atom between the sites, with an empty site beside it, has sometimes just swung aside by about 1 Å, with its bonds whole. A small v is a vacancy.", "notes_with_values_in_HSE06_unless_they_name_another_method": ["In this host HSE06 traps a hole with no defect, about 0.29 eV from its band's edge. So a defect binds one only by as much as its level is deeper than that.", "Some of these results are doubtful; see the notes after them."], "band_gap_eV": {"HSE06": 5.24, "DD-r²SCAN": 6.03, "HISS": 5.89, "r²SCAN": 4.23}, "level_above_valence_band_eV": {"HSE06": 3.7, "DD-r²SCAN": 4.09, "HISS": 4.26, "r²SCAN": 2.93}, "distance_between_the_minima_u½Å": {"HSE06": 5.99, "DD-r²SCAN": 5.83, "HISS": 5.95, "r²SCAN": 5.59}, "longest_move_of_an_atom_Å": {"HSE06": 0.31, "DD-r²SCAN": 0.3, "HISS": 0.3, "r²SCAN": 0.29}, "part_of_each_relaxation_energy_from_ions_beyond_the_cell_eV": 0.31, "states": [{"charge": 7, "net_spin_μB": 0, "structure_in_HSE06": "One O lies between the sites, with 1 N at 1.34 Å, 5 O at 2.20 to 2.70 Å and 3 La at 2.48 to 2.66 Å. One N lies between the sites, with 4 O at 1.34 to 1.40 Å and 3 La at 2.70 to 2.81 Å. A 4-fold site of O is empty, 1.24 Å from the O and 2.51 Å from the N. A 4-fold site of O is empty, 3.70 Å from the O and 2.92 Å from the N. The two empty sites are 4.88 Å apart. Those two atoms are 1.34 Å apart. Of the host's other atoms, these have drawn together: La–O from 3.68 to 2.81 Å. Of the host's other atoms, these have drawn apart: La–O from 2.37 to 3.37 Å and La–O from 2.37 to 3.36 Å.", "relaxation_energy_eV": {"HSE06": 1.16, "DD-r²SCAN": 1.2, "HISS": 1.24, "r²SCAN": 1.07}, "phonon_energy_meV": {"HSE06": 15, "DD-r²SCAN": 16, "HISS": 16, "r²SCAN": 15}, "Huang_Rhys_factor": {"HSE06": 61.0, "DD-r²SCAN": 61.0, "HISS": 63.0, "r²SCAN": 55.0}}, {"charge": 6, "net_spin_μB": 1, "structure_in_HSE06": "One O lies between the sites, with 1 N at 1.36 Å, 5 O at 2.22 to 2.79 Å and 3 La at 2.46 to 2.78 Å. One N lies between the sites, with 4 O at 1.36 to 1.38 Å and 3 La at 2.73 to 2.79 Å. A 4-fold site of O is empty, 1.06 Å from the O and 2.41 Å from the N. A 4-fold site of O is empty, 3.96 Å from the O and 3.16 Å from the N. The two empty sites are 4.88 Å apart. Those two atoms are 1.36 Å apart. Of the host's other atoms, these have drawn apart: La–O from 2.37 to 3.40 Å and La–O from 2.37 to 3.40 Å.", "relaxation_energy_eV": {"HSE06": 1.16, "DD-r²SCAN": 1.21, "HISS": 1.24, "r²SCAN": 0.96}, "phonon_energy_meV": {"HSE06": 15, "DD-r²SCAN": 16, "HISS": 16, "r²SCAN": 15}, "Huang_Rhys_factor": {"HSE06": 60.0, "DD-r²SCAN": 62.0, "HISS": 64.0, "r²SCAN": 48.0}}], "electron_capture": {"reaction": "N_O(+7) + e⁻ → N_O(+6)", "centre": "attractive", "energy_released_eV": {"HSE06": 1.54, "DD-r²SCAN": 1.94, "HISS": 1.64, "r²SCAN": 1.3}, "barrier_rests_on_an_extended_curve_in": "HSE06, DD-r²SCAN, HISS and r²SCAN", "barrier_on_the_curves_eV": {"HSE06": 0.03, "HISS": 0.04, "r²SCAN": 0.02}, "Marcus's_barrier_eV": {"HSE06": 0.03, "DD-r²SCAN": 0.11, "HISS": 0.03, "r²SCAN": 0.02}, "emitted_light_eV": {"HSE06": 0.38, "DD-r²SCAN": 0.72, "HISS": 0.39, "r²SCAN": 0.34}, "its_width_at_0_K_eV": {"DD-r²SCAN": 0.41}, "absorbed_light_that_frees_the_carrier_eV": {"HSE06": 2.7, "DD-r²SCAN": 3.13, "HISS": 2.87, "r²SCAN": 2.37}, "doubts_on_the_cross_section": "In HSE06, HISS and r²SCAN the curves cross close to the minimum at which the coupling was taken, where a coupling that is linear in the move vanishes, so the cross-section may be off tenfold or more, mostly by being too small. The coupling was taken at a minimum beyond the stretch over which the curves follow one orbital, so it may be another orbital's. An attractive centre often captures much faster through its hydrogen-like states.", "direct_multiphonon_cross_section_at_300_K_cm²": {"HSE06": 2.8e-15, "DD-r²SCAN": 2.7e-16, "HISS": 2.2e-15, "r²SCAN": 3.1e-15}, "its_range_among_the_hybrids_in_decades": 1.0, "in_HSE06": {"coupling_eV_per_u½Å": 0.0095, "coupling_taken_at": "N_O(+7)", "Sommerfeld_factor_at_300_K": 44.0, "coefficient_at_300_K_cm³_per_s": 3.2e-08, "cross_section_cm²": {"150 K": 2.9e-15, "450 K": 2.5e-15}, "its_activation_energy_near_300_K_eV": -0.01}}, "hole_capture": {"reaction": "N_O(+6) + h⁺ → N_O(+7)", "centre": "repulsive", "energy_released_eV": {"HSE06": 3.7, "DD-r²SCAN": 4.09, "HISS": 4.26, "r²SCAN": 2.93}, "barrier_on_the_curves_eV": {"DD-r²SCAN": "over 2.5", "HISS": "over 2.5"}, "Marcus's_barrier_eV": {"HSE06": 1.39, "DD-r²SCAN": 1.73, "HISS": 1.83, "r²SCAN": 0.9}, "emitted_light_eV": {"HSE06": 2.54, "DD-r²SCAN": 2.9, "HISS": 3.02, "r²SCAN": 1.85}, "its_width_at_0_K_eV": {"HSE06": 0.41, "DD-r²SCAN": 0.41, "HISS": 0.42, "r²SCAN": 0.4}, "absorbed_light_that_frees_the_carrier_eV": {"HSE06": 4.86, "DD-r²SCAN": 5.31, "HISS": 5.5, "r²SCAN": 3.88}, "doubts_on_the_cross_section": "In HSE06 the capture releases over three times its relaxation energy, where one vibration gives far too little, and other routes usually take over. A point charge overstates the repulsion of so heavy or weakly screened a carrier.", "direct_multiphonon_cross_section_at_300_K_cm²": {"HSE06": "under 1e-24", "DD-r²SCAN": "under 1e-24", "HISS": "under 1e-24", "r²SCAN": "under 1e-24"}, "in_HSE06": {"coupling_eV_per_u½Å": 0.0086, "coupling_taken_at": "N_O(+6)", "Sommerfeld_factor_at_300_K": 1.2e-08}}, "agreement_between_methods": {"the_level_lies": {"in the gap's upper half": "HSE06, DD-r²SCAN, HISS and r²SCAN"}, "the_lower_barrier_on_the_curves_is": {"the electron's": "HSE06, DD-r²SCAN, HISS and r²SCAN"}, "the_electron's_capture_is": {"inverted": "HSE06, DD-r²SCAN, HISS and r²SCAN"}, "the_hole's_capture_is": {"inverted": "HSE06, DD-r²SCAN, HISS and r²SCAN"}, "range_of_λ_among_the_hybrids_as_percent_of_its_mean": 7}, "atoms_in_HSE06": {"orbital_that_takes_the_carrier": "By Löwdin's projections at x = 0.5 and one k-point, which can make like atoms differ, it has 24% on La5 (mostly d), 18% on La6 (mostly d), 18% on La8 (mostly d) and 17% on La7 (mostly d), and 7% on the half of the atoms that is furthest from the defect.", "bonds_and_near_distances_that_change_most_Å_from_+7_to_+6": ["La8–O10 2.811 → 3.341", "O10–La12 2.821 → 2.543", "O8–La10 3.053 → 2.795", "O4–La8 2.610 → 2.809", "O9–La11 3.143 → 2.944", "O9–La9 2.921 → 2.728"], "columns": "atom | place at x = 0, in Å from the defect's middle | move to x = 1, in Å | moments at x = 0 and 1, in μB | Bader charges likewise", "nearest_atoms": ["N1 | -0.37 0.21 0.70 | 0.12 -0.07 0.19 | 0.00 0.00 | 0.83 0.83", "O1 | 0.72 -0.42 0.27 | 0.14 -0.09 0.23 | 0.00 0.00 | -0.79 -0.80", "O2 | -0.42 1.52 0.29 | 0.15 -0.09 0.15 | 0.00 0.02 | -0.81 -0.82", "O3 | -1.52 -0.42 0.31 | 0.14 -0.09 0.15 | 0.00 0.02 | -0.81 -0.82", "O4 | -0.32 0.19 2.10 | 0.05 -0.04 0.17 | 0.00 0.00 | -0.84 -0.83", "La1 | 2.11 1.47 1.08 | 0.06 0.01 0.04 | 0.00 0.00 | 2.12 2.12", "La2 | -0.21 -2.56 1.11 | 0.01 -0.07 0.04 | 0.00 0.00 | 2.12 2.12", "La4 | 1.72 -0.98 -2.14 | 0.00 -0.01 0.04 | 0.00 0.01 | 2.18 2.17", "O5 | 3.54 -2.04 -1.16 | 0.02 -0.01 -0.01 | 0.00 0.00 | -1.40 -1.40", "La5 | -4.28 2.44 -2.14 | 0.02 0.00 0.05 | 0.00 0.23 | 2.15 1.80", "La6 | -2.06 -1.21 -2.21 | 0.00 0.08 0.07 | 0.00 0.17 | 2.14 2.06", "La7 | 0.01 2.41 -2.24 | -0.06 -0.06 0.07 | 0.00 0.17 | 2.14 2.06", "O6 | -0.16 -2.36 -1.34 | 0.00 0.02 0.04 | 0.00 0.00 | -1.38 -1.39", "La8 | -2.57 1.45 1.67 | -0.02 0.02 -0.30 | 0.00 0.19 | 2.09 1.99", "O7 | -4.06 2.32 0.27 | -0.20 0.13 0.05 | 0.00 0.02 | -1.39 -1.39", "O8 | -2.10 3.24 -3.31 | 0.04 0.16 -0.15 | 0.00 0.01 | -1.46 -1.47", "O9 | -3.86 0.15 -3.29 | -0.13 -0.08 -0.16 | 0.00 0.01 | -1.45 -1.47", "O10 | -2.16 1.19 4.44 | 0.02 0.00 0.23 | 0.00 0.00 | -1.40 -1.39", "La9 | -4.09 -2.19 -5.03 | 0.01 0.04 -0.01 | 0.00 0.00 | 2.16 2.16", "La10 | -0.11 4.68 -5.12 | -0.05 -0.05 0.03 | 0.00 0.00 | 2.16 2.16", "La11 | -6.21 1.26 -5.06 | 0.04 -0.03 0.01 | 0.00 0.00 | 2.15 2.16"]}, "curves_in_HSE06": {"columns": "x | Q in u½Å | the cell's energy in eV above its own minimum, of N_O(+7) | of N_O(+6). Brackets mark a point that the curve leaves out, as one charge's electrons are changing their state there or before it, and a dash one that wasn't obtained.", "points": ["-1.36 | -8.16 | 2.662 | –", "-1.06 | -6.35 | 1.445 | –", "-0.74 | -4.41 | 0.634 | –", "-0.39 | -2.33 | 0.162 | (1.134)", "0.00 | 0.00 | 0.000 | (0.848)", "0.25 | 1.50 | 0.059 | 0.512", "0.50 | 3.00 | 0.226 | 0.237", "0.75 | 4.49 | 0.493 | 0.061", "1.00 | 5.99 | 0.856 | 0.000", "1.38 | 8.27 | 1.602 | 0.155", "1.74 | 10.43 | 2.557 | 0.620", "2.09 | 12.53 | 3.769 | 1.424", "2.44 | 14.62 | 5.316 | 2.628"]}, "host_crystal": {"primitive_cell_Å": ["3.9352 0.0000 0.0000", "-1.9676 3.4080 0.0000", "0.0000 0.0000 6.1270"], "supercell_matrix": [[2, 4, 0], [2, -2, 0], [-1, -2, -2]], "nearest_image_Å": 13.6, "means_over_directions_in_r²SCAN": {"optical_permittivity": 4.45, "static_permittivity": 26.2, "mean_longitudinal_optical_phonon_meV": 64}, "masses_of_one_band_and_valley_in_HSE06": {"electron": {"density_of_states": 1.0, "harmonic_mean": 1.0}, "hole": {"density_of_states": 2.3, "harmonic_mean": 1.9}}}, "notes_on_the_results": {"notes_with_values_in_HSE06_unless_they_name_another_method": ["In N_O(+7), N has left its site.", "This N_O(+6) lies 2.83 eV above the lowest that was found at that charge, and so is metastable. The level between the two charges' lowest states is at 0.87 eV from the valence band's edge.", "In N_O(+6), N has left its site.", "N_O(+6) is never the lowest charge (a negative U), by at least 0.28 eV: +7 and +5 are equal at 0.59 eV from the valence band's edge.", "In HSE06, DD-r²SCAN, HISS and r²SCAN the charge correction of N_O(+7) is large or fits poorly, so the level is less sure.", "In HSE06, DD-r²SCAN, HISS and r²SCAN the charge correction of N_O(+6) is large or fits poorly, so the level is less sure.", "In HSE06 and r²SCAN the carrier changes its orbital on the defect between the minima. The curves keep to one orbital, so barriers beyond that change are less sure."]}, "run_times": ["HSE06 relaxation and search for lower electronic states in our DFT code, 4 runs (120 atoms): 22 to 40 s each on one H100.", "HSE06 in our DFT code: both charges' relaxations, the points of both curves, and the searches for lower electronic states (120 atoms): 147 s on one H100.", "HSE06 relaxation of the perfect supercell, and band edges in the primitive cell, in our DFT code (120 atoms): 19 s on one H200.", "HSE06 electron–phonon couplings with the band edges in our DFT code (120 atoms): 185 s on one H100.", "DD-r²SCAN in our DFT code: both charges' relaxations, the points of both curves, and the searches for lower electronic states (120 atoms): 186 s on one H100.", "DD-r²SCAN relaxation of the perfect supercell, and band edges in the primitive cell, in our DFT code (120 atoms): 19 s on one H200.", "HISS in our DFT code: both charges' relaxations, the points of both curves, and the searches for lower electronic states (120 atoms): 182 s on one H100.", "HISS relaxation of the perfect supercell, and band edges in the primitive cell, in our DFT code (120 atoms): 31 s on one H200.", "r²SCAN in our DFT code: both charges' relaxations, the points of both curves, and the searches for lower electronic states (120 atoms): 1,044 s on 32 vCPUs (AMD EPYC 9755).", "r²SCAN relaxation of the perfect supercell, and band edges in the primitive cell, in our DFT code (120 atoms): 18 s on 32 vCPUs (AMD EPYC)."]}